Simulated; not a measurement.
{"material": "amorphous SiO₂/largely crystalline HfO₂ with an oxide layer of 50% Na and 50% Zr", "family": "dipole layers between amorphous silica and largely crystalline hafnia", "design": {"dopant": "Zr", "codopant": "Na", "share": 50}, "added_cations_1e14_per_cm2": {"Na": 3.63, "Zr": 3.63}, "method": "Learned potentials made this structure. NEP89 quenched the two films, and PET-MAD relaxed them, and then, with every mass set to 25 u, melted the middle of the stack at 5000 K, held it at 3200 K for 4.5 ps, cooled it to 1400 K in 9 ps and then to 100 K, and relaxed it. r²SCAN at 500 eV (PAW, Γ point, dipole correction) then relaxed it for up to 12 steps, towards 0.12 eV/Å. Atoms tagged 0 stayed where the potentials put them, and those tagged 2 moved as one body. The undoped stacks' and crystalline oxides' values were calculated beforehand in the DFT code, with the same PAW files. A threshold shift is the vacuum step of a blank, which is the same stack with a layer of HfO₂, less this stack's.", "check_against_measurements": "This method missed its check: for six elements, differences between mean shifts were 0.32 V off, where 0.25 was allowed and predicting no change gives 0.44. That supports a large change's direction, and not its size. The other quantities are unchecked. No measured shift was compared for Na. No measured shift was compared for Zr.", "limits": "There is no silicon channel, gate metal or fixed charge, and the layer was put at the interface by hand. The potentials have no explicit long-range electrostatics. PET-MAD's energies favour large dipoles more than r²SCAN's do, so it probably exaggerates differences between layers. The slab's free faces can set its gap. The melt's height is fixed by an assumed volume for each oxide, which the added thickness mostly repeats.", "note": "This is one small glass. Its step scatters from glass to glass by 0.6 to 1.2 V, depending on the layer, so only the mean of many is a prediction. A state's shares are as the DFT code divides it among the atoms, and another division would give other shares.", "zero_of_the_shifts": "The blank only adds HfO₂ to HfO₂, which should shift nothing, yet its vacuum step lies 0.26 ± 0.05 V from that of the stack with no layer, for an unknown cause. So the zero of these shifts is unsure by about that much, and those from the blank were mostly more negative than the measured ones.", "threshold_shift_of_all_cells_V": {"mean": -0.966, "standard_error": 0.083, "cells": 127, "mean_from_the_stack_with_no_layer": -0.701}, "r2SCAN": {"vacuum_step_hafnia_less_silica_eV": -1.708, "slab_gap_eV": 3.692, "highest_filled_state_shares": {"O": 0.93, "Si": 0.06, "Hf": 0.0, "Zr": 0.0, "Na": 0.01}, "lowest_empty_state_shares": {"O": 0.41, "Si": 0.0, "Hf": 0.57, "Zr": 0.02, "Na": 0.0}, "threshold_shift_V": -0.083, "largest_force_left_eV_per_angstrom": 0.352, "dopants": {"Na": {"effective_coordination_number": 3.57, "oxygen_bond_angstrom": 2.343, "share_of_its_oxygens_on_Si": 0.62, "share_of_its_oxygens_on_Hf": 0.38}, "Zr": {"effective_coordination_number": 4.26, "oxygen_bond_angstrom": 2.022, "share_of_its_oxygens_on_Si": 0.47, "share_of_its_oxygens_on_Hf": 0.47}}, "Si_O_Si_bridges": 42, "oxygens_on_one_Si": 12, "O_O_bonds": 0}, "structure_from_the_learned_potentials": {"cell_angstrom": [10.5, 10.5, 29.0], "elements": "O O Si O Si O Si O O O O Si O Si O O Si O O O O O O Si O O O O Si O O O Si Si Si O O Si O O Si O Si O O Si Si O O Si O Si Si O Si Si O O O O O O O O O O O Si O O Si Si Hf O O Hf O Hf Hf O O O O O O Hf O Hf O O O O O Hf Hf O Hf Hf O O Hf Hf O O Hf Hf Hf O O Hf O Hf O O O O O O Hf Hf O O O Hf O Hf O O O O O O O O O O O O Hf O O O Hf Hf Zr O O Zr O Na O Na O O O O Na O Na O Zr Zr", "tags": "111000110001001010101111110011110111101001001100010100001011100110110101222222112212222211212222122111211211212111222212121211211121111121121121111111111111111111", "positions_angstrom": [[6.584, 3.133, 10.764], [2.632, 4.958, 10.101], [1.326, 5.678, 10.671], [10.055, 2.446, 9.199], [4.059, 4.326, 6.249], [10.076, 6.903, 8.041], [2.343, 4.906, 13.391], [6.67, 9.847, 11.466], [9.13, 8.247, 6.162], [6.52, 6.773, 8.004], [8.006, 0.011, 6.094], [5.218, 9.431, 10.858], [5.602, 4.932, 6.183], [1.937, 6.441, 5.941], [1.251, 7.206, 10.01], [5.473, 0.71, 6.831], [7.417, 5.923, 12.261], [7.048, 4.171, 8.236], [8.823, 6.518, 12.77], [9.766, 10.467, 7.947], [8.936, 0.295, 10.375], [5.447, 8.098, 9.954], [4.757, 0.161, 9.899], [3.709, 1.357, 9.657], [5.173, 5.175, 9.735], [0.413, 7.979, 13.737], [3.003, 5.303, 5.403], [2.064, 6.485, 7.566], [8.192, 9.495, 11.025], [7.074, 4.459, 13.073], [4.228, 2.87, 9.702], [3.61, 5.943, 13.538], [3.913, 1.186, 6.675], [9.386, 7.913, 13.443], [6.619, 4.45, 9.827], [4.75, 0.507, 16.07], [1.439, 5.723, 12.258], [9.46, 9.825, 6.457], [7.492, 5.554, 10.668], [7.665, 1.368, 8.289], [1.809, 9.397, 6.198], [8.103, 8.182, 10.029], [6.841, 5.403, 7.18], [6.835, 9.361, 8.207], [9.052, 9.136, 12.34], [10.208, 3.234, 10.663], [6.793, 7.977, 9.063], [0.389, 10.054, 5.673], [3.007, 0.001, 5.966], [6.24, 1.209, 16.215], [3.948, 2.685, 5.957], [3.857, 4.379, 9.294], [1.074, 7.456, 8.402], [0.328, 6.162, 5.636], [9.141, 1.09, 8.963], [9.542, 6.713, 6.514], [2.721, 1.244, 10.934], [3.537, 4.511, 7.73], [2.308, 1.098, 13.491], [3.037, 8.779, 14.5], [0.093, 4.745, 10.217], [3.166, 1.264, 8.121], [1.465, 8.93, 7.761], [8.92, 3.316, 11.592], [4.17, 9.016, 12.01], [2.218, 7.992, 5.436], [2.917, 3.502, 12.688], [7.44, 2.986, 12.166], [8.254, 5.712, 6.401], [0.735, 2.523, 11.695], [6.946, 0.243, 7.337], [2.207, 2.114, 12.223], [9.804, 8.927, 23.16], [2.801, 2.43, 21.591], [8.05, 4.834, 23.586], [8.053, 1.02, 22.071], [9.799, 2.432, 21.588], [4.552, 1.02, 22.074], [4.396, 5.249, 18.053], [8.004, 1.323, 19.88], [2.801, 7.678, 21.574], [1.052, 10.072, 23.592], [4.537, 9.081, 19.7], [8.056, 10.076, 23.592], [9.803, 5.15, 21.772], [6.303, 8.929, 23.164], [6.301, 10.404, 21.782], [1.054, 6.265, 22.054], [2.668, 6.59, 17.876], [6.343, 4.223, 17.854], [4.549, 10.075, 23.597], [6.338, 9.35, 17.873], [9.808, 7.678, 21.572], [2.803, 3.683, 23.172], [6.302, 3.686, 23.168], [8.05, 2.39, 23.544], [2.773, 2.698, 19.485], [9.801, 3.684, 23.17], [9.804, 10.404, 21.776], [7.742, 5.78, 16.022], [4.467, 0.04, 18.288], [8.126, 5.343, 18.17], [4.554, 2.388, 23.548], [4.595, 1.298, 19.918], [6.311, 7.983, 19.507], [1.053, 1.019, 22.07], [9.806, 2.712, 19.462], [1.066, 6.555, 19.944], [1.052, 7.629, 23.53], [9.804, 7.98, 19.45], [1.053, 4.828, 23.588], [1.026, 5.294, 18.367], [4.532, 3.82, 19.594], [4.57, 6.542, 19.762], [6.302, 5.151, 21.766], [8.055, 7.636, 23.526], [6.298, 2.431, 21.587], [2.804, 5.148, 21.774], [2.805, 7.944, 19.389], [8.053, 6.269, 22.052], [6.545, 6.835, 17.885], [4.554, 4.832, 23.588], [8.074, 6.539, 19.896], [2.802, 8.926, 23.162], [8.061, 9.103, 19.715], [8.146, 0.073, 18.239], [1.048, 2.385, 23.545], [6.353, 2.627, 15.515], [9.866, 6.617, 17.955], [6.244, 1.453, 17.889], [6.304, 7.681, 21.574], [2.826, 1.339, 18.025], [1.026, 3.847, 19.796], [2.862, 9.361, 17.778], [1.028, 1.3, 19.879], [8.075, 3.852, 19.649], [4.556, 7.635, 23.526], [9.882, 4.107, 17.833], [6.304, 2.813, 19.474], [2.802, 10.403, 21.778], [5.587, 7.995, 15.202], [1.069, 9.06, 19.569], [4.553, 6.267, 22.053], [1.027, 0.074, 18.116], [7.151, 8.019, 16.197], [1.563, 4.683, 14.746], [8.46, 8.307, 14.743], [6.344, 4.581, 15.305], [7.519, 0.21, 16.105], [0.735, 2.938, 15.858], [9.786, 1.376, 17.951], [1.707, 8.91, 12.184], [7.282, 1.74, 13.053], [1.202, 0.369, 16.094], [9.721, 9.356, 17.841], [6.216, 6.887, 12.691], [1.616, 7.046, 15.324], [4.731, 5.253, 16.052], [8.434, 0.2, 14.013], [2.678, 4.088, 17.901], [4.534, 7.656, 13.521], [2.845, 0.069, 15.131]]}, "structure_after_r2SCAN": {"cell_angstrom": [10.5, 10.5, 29.0], "elements": "O O Si O Si O Si O O O O Si O Si O O Si O O O O O O Si O O O O Si O O O Si Si Si O O Si O O Si O Si O O Si Si O O Si O Si Si O Si Si O O O O O O O O O O O Si O O Si Si Hf O O Hf O Hf Hf O O O O O O Hf O Hf O O O O O Hf Hf O Hf Hf O O Hf Hf O O Hf Hf Hf O O Hf O Hf O O O O O O Hf Hf O O O Hf O Hf O O O O O O O O O O O O Hf O O O Hf Hf Zr O O Zr O Na O Na O O O O Na O Na O Zr Zr", "tags": "111000110001001010101111110011110111101001001100010100001011100110110101222222112212222211212222122111211211212111222212121211211121111121121121111111111111111111", "positions_angstrom": [[6.596, 3.195, 10.814], [2.688, 4.97, 10.168], [1.316, 5.667, 10.614], [10.055, 2.446, 9.199], [4.059, 4.326, 6.249], [10.076, 6.903, 8.041], [2.185, 4.955, 13.343], [6.679, 9.826, 11.487], [9.13, 8.247, 6.162], [6.52, 6.773, 8.004], [8.006, 0.011, 6.094], [5.225, 9.42, 10.888], [5.602, 4.932, 6.183], [1.937, 6.441, 5.941], [1.272, 7.207, 10.002], [5.473, 0.71, 6.831], [7.455, 5.938, 12.304], [7.048, 4.171, 8.236], [8.784, 6.72, 12.714], [9.766, 10.467, 7.947], [8.899, 0.354, 10.368], [5.457, 8.096, 9.97], [4.732, 0.16, 9.957], [3.738, 1.385, 9.634], [5.178, 5.204, 9.714], [0.543, 8.038, 13.493], [3.003, 5.303, 5.403], [2.064, 6.485, 7.566], [8.194, 9.538, 10.99], [7.344, 4.453, 13.063], [4.306, 2.881, 9.653], [3.36, 6.087, 13.323], [3.913, 1.186, 6.675], [9.501, 8.069, 13.316], [6.618, 4.484, 9.837], [4.784, 0.932, 15.744], [1.172, 5.548, 12.19], [9.46, 9.825, 6.457], [7.399, 5.67, 10.699], [7.665, 1.368, 8.289], [1.809, 9.397, 6.198], [8.112, 8.215, 10.012], [6.841, 5.403, 7.18], [6.835, 9.361, 8.207], [9.166, 9.262, 12.226], [10.249, 3.289, 10.579], [6.793, 7.977, 9.063], [0.389, 10.054, 5.673], [3.007, 0.001, 5.966], [6.248, 1.704, 15.793], [3.948, 2.685, 5.957], [3.871, 4.391, 9.292], [1.074, 7.456, 8.402], [0.328, 6.162, 5.636], [9.141, 1.09, 8.963], [9.542, 6.713, 6.514], [2.671, 1.355, 10.831], [3.537, 4.511, 7.73], [2.314, 1.005, 13.302], [3.019, 8.844, 14.571], [0.167, 4.733, 9.984], [3.166, 1.264, 8.121], [1.465, 8.93, 7.761], [8.951, 3.482, 11.451], [4.207, 8.962, 12.05], [2.218, 7.992, 5.436], [2.82, 3.523, 12.752], [7.566, 3.021, 12.14], [8.254, 5.712, 6.401], [0.69, 2.553, 11.676], [6.946, 0.243, 7.337], [2.175, 2.15, 12.168], [9.834, 9.539, 22.766], [2.83, 3.042, 21.197], [8.079, 5.446, 23.192], [8.083, 1.632, 21.677], [9.828, 3.044, 21.194], [4.581, 1.632, 21.68], [4.465, 5.894, 17.667], [8.035, 1.919, 19.493], [2.83, 8.29, 21.18], [1.082, 10.684, 23.198], [4.543, 9.671, 19.33], [8.085, 10.688, 23.198], [9.832, 5.762, 21.378], [6.333, 9.54, 22.77], [6.331, 11.016, 21.388], [1.084, 6.877, 21.66], [2.697, 7.18, 17.47], [6.332, 4.767, 17.376], [4.579, 10.687, 23.203], [6.376, 9.912, 17.543], [9.837, 8.29, 21.178], [2.832, 4.295, 22.778], [6.331, 4.298, 22.773], [8.08, 3.002, 23.149], [2.834, 3.304, 19.086], [9.83, 4.296, 22.776], [9.833, 11.016, 21.382], [7.802, 6.273, 15.712], [4.523, 0.632, 17.932], [8.163, 5.904, 17.773], [4.583, 3.0, 23.154], [4.644, 1.918, 19.533], [6.34, 8.569, 19.133], [1.082, 1.631, 21.676], [9.828, 3.293, 19.077], [1.106, 7.128, 19.536], [1.082, 8.241, 23.136], [9.828, 8.542, 19.056], [1.082, 5.44, 23.194], [1.068, 5.835, 17.96], [4.599, 4.444, 19.217], [4.574, 7.138, 19.381], [6.332, 5.763, 21.372], [8.085, 8.248, 23.131], [6.327, 3.042, 21.193], [2.834, 5.76, 21.38], [2.829, 8.518, 18.988], [8.083, 6.88, 21.658], [6.502, 7.365, 17.537], [4.583, 5.444, 23.194], [8.1, 7.132, 19.5], [2.832, 9.538, 22.768], [8.088, 9.685, 19.363], [8.164, 0.644, 17.879], [1.078, 2.997, 23.15], [6.176, 3.134, 15.119], [9.888, 7.173, 17.57], [6.262, 2.002, 17.487], [6.334, 8.293, 21.179], [2.852, 1.9, 17.669], [1.064, 4.428, 19.396], [2.924, 9.938, 17.334], [1.039, 1.904, 19.504], [8.071, 4.433, 19.235], [4.586, 8.247, 23.131], [9.9, 4.661, 17.464], [6.318, 3.389, 19.052], [2.832, 11.015, 21.384], [5.769, 8.754, 14.776], [1.116, 9.631, 19.177], [4.582, 6.879, 21.659], [1.029, 0.646, 17.772], [7.215, 8.564, 15.893], [1.469, 4.841, 14.751], [8.715, 8.654, 14.634], [6.358, 5.124, 14.992], [7.577, 0.754, 15.776], [0.271, 3.183, 15.586], [9.816, 1.959, 17.558], [1.821, 9.227, 12.143], [7.512, 1.748, 13.003], [1.142, 0.785, 15.775], [9.736, 9.926, 17.5], [6.187, 6.57, 13.127], [1.591, 7.169, 15.124], [4.793, 6.151, 15.618], [8.959, 0.44, 13.939], [2.776, 4.695, 17.548], [4.426, 7.695, 13.647], [2.871, 0.204, 15.066]]}, "run_times": ["melt and quench of 2 cells with the learned potential PET-MAD, 64 runs (162 atoms): 2,088 to 6,656 s each on 4 vCPUs (AMD EPYC, Intel Xeon).", "r²SCAN relaxation, 127 runs (162 atoms): 109 to 982 s each on 16 vCPUs (AMD EPYC, Intel Xeon).", "HSE06 single point, 4 runs (162 atoms): 477 to 1,001 s each on 16 vCPUs (AMD EPYC, Intel Xeon)."]}